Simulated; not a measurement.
{"formula": "Bi4In2S9", "space_group": "P-3c1", "property": "point defect", "of": {"defect": "Bi on In's site"}, "method": {"name": "DD-RSH-CAM supercell at one k-point, with the atoms held where r²SCAN+rVV10 left them after a search in PBEsol, and corrected for its size", "program": "VASP 6.6.1, with our DFT code for the band gap and the permittivities, and pydefect 0.10.1 for the correction"}, "notes": ["Charges from +2 to 0 were calculated, in a supercell of 90 atoms whose images lie 11.9 Å apart. There, at one mean-value k-point, away from Γ, VASP relaxed ten defect structures with PBEsol, and then, with r²SCAN+rVV10, the best at each charge that the defect held. A relaxation stops, often at its first step in the second functional, once it is predicted to gain under 4 meV more in the first or 8 meV in the second, and that gain is counted. One that runs out of steps may have up to 50 meV left. The size correction (after Kumagai and Oba) uses a static permittivity of 36 to 42 by axis.", "Only the nearest neighbours are listed, so longer bonds may be left out.", "The remaining notes are on the crystal's structure and ground state.", "The ground state's band edges weren't searched for again with spin–orbit coupling, so its gap with that may be too wide. The ground state's two gaps alone don't show whether spin–orbit coupling has inverted the bands.", "Without spin–orbit coupling, the gap in r²SCAN+rVV10 of a compound of Pb, Bi or Po can be far wider than the real one, as it is in PbTe and Bi₂Te₃.", "With spin–orbit coupling a gap in r²SCAN+rVV10 is usually too narrow, unless the bands are inverted, so it needn't be nearer the real one than the gap without."], "caution": "Some of these results are doubtful; see the notes after them.", "structure": {"cell": {"a": 6.896, "c": 18.559}, "sites": [["Bi", "4d", "1/3", "2/3", 0.02], ["Bi", "4d", "1/3", "2/3", 0.3137], ["In", "4c", 0, 0, 0.1509], ["S", "6f", 0.2833, 0, 0.25], ["S", "12g", 0.0316, 0.348, 0.9142]], "relaxed_in": "r²SCAN+rVV10", "starting_structure": "a calculated one from the Alexandria database"}, "values": {"host_band_gap_eV": 1.24, "stable_charges": [0], "further_charges_may_be_stable": true, "transition_levels": []}, "ground_state": {"method": "r²SCAN+rVV10", "program": "our DFT code", "energy_above_hull_meV_per_atom": 69, "magnetic_order": "none"}, "notes_on_the_results": {"notes": ["VASP then ran DD-RSH-CAM on one of the defect's structures and on the perfect cell, with the atoms held. Those are the states that were stable in r²SCAN or might become so, and the hybrid hasn't tested any other charge. The valence-band top is the perfect cell's highest level, moved by r²SCAN's step from its k-point to the true top, and the gap of 1.2 eV is DD-RSH-CAM's by our DFT code. These values leave out spin–orbit coupling, which narrows the ground state's gap by 0.34 eV. DD-RSH-CAM's share of exact exchange falls from 100% at short range to 10% at long range, which is the inverse of the crystal's electronic permittivity, and is half way between at 0.4 Å.", "The defect is neutral at every Fermi level, with no level found in the gap. No positive state was found to be stable in the gap. No negative state was found to be stable in the gap.", "Counting from the valence-band top, the study from r²SCAN+rVV10's energies, in HSE06's gap of 1.3 eV, has no level in the gap.", "At a charge of 0, it has 6 S at 2.76 to 2.79 Å, where In had 6 S at 2.60 to 2.68 Å.", "No run was made at a negative charge, since the search stops where PBEsol shows no level of the defect's own for more electrons, so such a state isn't ruled out."], "on_the_method": {"known_error": "This sort of defect wasn't checked systematically, but donors' levels deeper than 0.1 eV were 0.4 eV from measured ones on average, and anion vacancies' 0.2 eV."}}, "run_times": {"this_property": ["Our DFT code, r²SCAN DFPT permittivity and Born charges with their ground state (30 atoms, 36 k-points, further k-points of its own for the field's response): 2.1 min on 16 vCPUs (Intel Xeon).", "Our DFT code, RPA@r²SCAN dielectric matrix at one q-point with its ground state (30 atoms, 4 k-points, 3,188 empty bands, 100 eV screening cutoff): 3.2 min on 16 vCPUs (AMD EPYC).", "Our DFT code, DD-RSH-CAM single point (30 atoms, 36 k-points): 1.8 min on 32 vCPUs (AMD EPYC).", "Our DFT code, r²SCAN single point (30 atoms, 36 k-points): 43 s on 4 vCPUs (Intel Xeon Platinum 8259CL).", "Our DFT code, r²SCAN single point (30 atoms, 72 k-points): 13 s on 16 vCPUs (AMD EPYC).", "Our DFT code, r²SCAN single point with band energies, 2 runs (30 atoms, 36 k-points): 11 s (bands at 4 k-points) and 26 s (bands at 48 k-points) on 16 vCPUs (AMD EPYC).", "Our DFT code, HSE06 single point (30 atoms, 36 k-points): 3.1 min on 32 vCPUs (AMD EPYC).", "Our DFT code, r²SCAN single point with band energies (30 atoms, 36 k-points, bands at 4 k-points): 18 s on 4 vCPUs (AMD EPYC 9R45).", "Our DFT code, r²SCAN DFPT Γ-point phonons, permittivity and Born charges with their ground state (30 atoms, 36 k-points, further k-points of its own for the field's response): 11 s on one H100 GPU.", "pydefect, finite-size charge corrections, 5 runs: 2 to 3 s each on 4 vCPUs (Intel Xeon), summing to 11 s.", "Its runs, timed or not, include those on the perfect crystal, and the semilocal search for the defect's structures."]}}